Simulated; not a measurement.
{"formula": "BiMnPa2O8", "space_group": "I-4", "property": "effective masses", "method": {"name": "r²SCAN without spin–orbit coupling or phonons, as the bare bands' conductivity masses, averaged over each edge's carriers at 300 K", "program": "The DFT code and BoltzTraP2 26.3.1"}, "notes": ["A carrier's mass is the harmonic mean over directions.", "The distance to the next band is the least at one k-point, among the states within 0.1 eV of the edge.", "A density-of-states mass is that of one band with both spins which would hold as many carriers.", "The moments are held in their order, which a real crystal may have lost at 300 K. Another order, even of nearly the same energy, can halve or double a heavy mass.", "In reality an actinide's 5f bands are much changed by spin–orbit coupling and by correlation, which are left out, so the figures for any edge that is made of them are only a rough guide.", "Coordinates of k are in the reciprocal axes of the conventional cell.", "The remaining notes are on the crystal's structure and ground state.", "Few compounds of Pa have been made, so a missing competing phase is likelier than usual.", "r²SCAN can choose the wrong magnetic order, or give one to a crystal that really has none."], "caution": "Some of these results are doubtful; see the notes after them.", "structure": {"cell": {"a": 5.403, "c": 10.886}, "sites": [["Bi", "2a", 0, 0, 0], ["Mn", "2c", 0, 0.5, 0.25], ["Pa", "2b", 0, 0, 0.5], ["Pa", "2d", 0, 0.5, 0.75], ["O", "8g", 0.1886, 0.2938, 0.5936], ["O", "8g", 0.2056, 0.2615, 0.3343]], "relaxed_in": "r²SCAN", "starting_structure": "a calculated one from the Alexandria database"}, "values": {"electron_mass_mₑ": 8.6, "electron_masses_by_direction_mₑ": {"in the ab plane": 6.5, "along c": 24}, "electron_density_of_states_mass_mₑ": 8.5, "effective_density_of_conduction_states_at_300_K_per_cm3": 6.2e+20, "conduction_bottom_at": "zone-boundary point k = (0.5, 0.5, 0.5)", "distance_to_the_next_conduction_band_of_its_spin_eV": 1.51, "distance_to_the_conduction_bottom_of_the_other_spin_eV": 1.56, "hole_mass_mₑ": 1.6, "hole_masses_by_direction_mₑ": {"in the ab plane": 1.2, "along c": 3.8}, "hole_density_of_states_mass_mₑ": 1.5, "effective_density_of_valence_states_at_300_K_per_cm3": 4.7e+19, "valence_top_at": "zone-boundary point k = (0.5, 0.5, 0.5)", "distance_to_the_next_valence_band_of_its_spin_eV": 0.11, "distance_to_the_valence_top_of_the_other_spin_eV": 0.59}, "ground_state": {"method": "r²SCAN", "program": "dft", "energy_above_hull_meV_per_atom": 113, "magnetic_order": "ferromagnetic", "kind_of_order_is_decided_in_this_method": false}, "notes_on_the_results": {"notes": ["The gap of these bands, 0.62 eV, is well under HSE06's, 1.92, but HSE06 can overstate the gaps of such compounds, so either may be the nearer.", "The remaining notes are on the crystal's structure and ground state.", "The magnetic order is undecided, since the lowest states are too close to rank with confidence.", "The gap depends on the order: in r²SCAN and on the same k-points, another state, with opposed spins and no net moment, has a gap that is 0.20 eV wider.", "Without a U, the gap in r²SCAN of a compound with moments on an open d shell can be several times too narrow."], "on_the_method": {"known_error": "We have no test on magnets or on bands as narrow as its electrons', whose masses depend strongly on the functional, and whose real carriers often hop as small polarons."}}, "run_times": {"this_property": ["r²SCAN single point with band energies, 5 runs (12 atoms, 256 k-points, spin-polarised): from 17 s (bands at 67 k-points) to 55 s (bands at 276 k-points) on 16 vCPUs, summing to 3.0 min.", "BoltzTraP2, band interpolation and Boltzmann transport (12 atoms, 3 bands, 428 irreducible k-points): 5 s on 4 vCPUs (AMD EPYC).", "Together these used 49 vCPU-minutes."]}}